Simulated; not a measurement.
{"formula": "RbNa2AlH6", "space_group": "R3", "property": "spin–orbit splittings at the band edges", "method": {"name": "r²SCAN with spin–orbit coupling", "program": "dft", "known_error": "In our tests on 11 semiconductors with no atom heavier than tellurium, r²SCAN's split-off energies were typically 5% under the measured ones (in Carrier and Wei, arXiv:cond-mat/0403409), while its gaps are usually too narrow, and its spin splittings have had only one test against measurement (Sakano et al., arXiv:1205.3005)."}, "notes": ["The bands, and so the gap, were made self-consistent with spin–orbit coupling, with no atom moved.", "Coordinates of k are in the reciprocal axes of the conventional cell.", "The remaining notes are on the crystal's structure and ground state.", "The gap in r²SCAN is typically 20 to 30% too narrow, by our tests."], "values": {"r²SCAN_gap_without_the_coupling_eV": 3.16, "r²SCAN_gap_with_the_coupling_eV": 3.16, "valence_top_at": "near k = (0, 0.33, 1.17)", "conduction_bottom_at": "Γ", "valence_spin_splitting_meV": 3, "conduction_spin_splitting_meV": 0, "conduction_spin_splitting_coefficient_α_eV_Å": "under 0.05"}, "structure": {"cell": {"a": 5.625, "c": 15.446}, "sites": [["Rb", "3a", 0, 0, 0], ["Na", "3a", 0, 0, 0.2323], ["Na", "3a", 0, 0, 0.7572], ["Al", "3a", 0, 0, 0.5625], ["H", "9b", 0.0532, 0.2899, 0.5012], ["H", "9b", 0.1467, 0.7575, 0.3004]], "relaxed_in": "r²SCAN", "starting_structure": "a calculated one from the Alexandria database"}, "ground_state": {"method": "r²SCAN", "program": "dft", "energy_above_hull_meV_per_atom": 63, "magnetic_order": "none"}, "notes_on_the_results": {"notes": ["Without the coupling, neither edge is a threefold level that lies clear of the other bands, so no split-off energy is given.", "Spins at the valence edge: the band's two branches lie 3.3 meV apart. The edge is a valley away from the k-points at which time reversal makes them meet, so it has no linear coefficient.", "Spins at the conduction edge: the band's two branches lie within 1 meV of each other. Near Γ they have no splitting that is linear in k, or one with a coefficient under 0.05 eV Å. The fit gives about 0.020, which is too small to be resolved here."]}, "run_times": {"this_property": ["r²SCAN+SOC single point with band energies (10 atoms, 4×4×4 k-mesh, with a search for the band edges over many further k-points): 9 s on 16 vCPUs (Intel Xeon)."]}}